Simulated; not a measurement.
{"material": "amorphous Ti₅₉Nb₂₈Si₁₃ oxide", "family": "optical oxide films and glasses", "design": {"base": "Ti", "second": "Si", "second_percent": 13, "third": "Nb", "third_percent": 28, "fourth": null, "fourth_percent": 0}, "nominal_atomic_percent": {"Nb": 8.92, "O": 68.15, "Si": 4.14, "Ti": 18.79}, "method": "One cell of this glass, which learned potentials quenched from the melt and DFT then relaxed. One cell's values scatter about the glass's. Springs kept the hot anions from pairing. So fast a quench leaves more disorder than a real glass has, and the composition may really crystallise or unmix. VASP then calculated the cells in r²SCAN+rVV10 at one k-point, without spin. A cell counts as relaxed if no force is over 0.15 eV/Å. A learned potential proposes how the ions follow a strain or a field, and directions in which it slides are pinned. That can leave one cell's modulus a fifth too high. The moduli are Voigt's averages, an upper bound. Neighbours are counted within 1.32 times the cation's usual distance to its three nearest anions, and their means are over the cations. The mean bond length averages each kind of bond's median. The formation energy is from the elements' crystals and molecules, whose runs had their own cutoff and k-meshes, with no correction. The electrons' responses are plain r²SCAN's. The spectrum is of independent electrons on a finer mesh, with the empty bands raised by HSE06's shift. Tauc's line is fitted where α is 30,000 to 200,000 per cm, and no gap is given where it ends well below the cells' lowest transitions. The index is at 633 nm, from ε∞ in a finite field, with that spectrum's dispersion.", "check_against_measurements": {"summary": "Against measurements on dense films and bulk glasses of oxides and oxynitrides, this method's mean error, and its root-mean-square error in a change, were: density 1% low and 5% (45 cases); Young's modulus 18% low and 21% (29 cases); index 1% high and 3% (34 cases); dielectric constant κ 3% low and 37% (76 cases); Tauc gap 13% low and 23% (31 cases, and 1 with no value). Over amorphous materials of all sorts, they were 1% high and 2% for 50 bond lengths, and 1% high and 13% for 53 coordination numbers. No formation energy or thermal conductivity was compared.", "properties": {"density": {"bar": "met", "least_change_taken_as_resolved": "12%"}, "Young's modulus": {"bar": "missed, with an error in a change of 21% (23% among films), against a bar of 11% and 64% for predicting no change", "least_change_taken_as_resolved": "26%"}, "refractive index": {"bar": "missed, with an error in a change of 4.1% among films, against a bar of 3.5% and 19% for predicting no change", "least_change_taken_as_resolved": "7%"}, "dielectric constant κ": {"bar": "missed, with an error in a change of 37% (45% among films), against a bar of 15% and 90% for predicting no change", "least_change_taken_as_resolved": "57%"}, "Tauc gap": {"bar": "missed, with an error in a change of 23%, against a bar of 9% and 39% for predicting no change", "least_change_taken_as_resolved": "26%"}, "mean bond length": {"bar": "missed, with an error in a change of 2.7% among films, against a bar of 2% and 22% for predicting no change", "least_change_taken_as_resolved": "4%"}, "mean coordination number": {"bar": "missed, with an error in a change of 13% (15% among films), against a bar of 10% and 69% for predicting no change", "least_change_taken_as_resolved": "17%"}}}, "atoms_in_the_cell": {"Nb": 10, "O": 71, "Si": 4, "Ti": 19}, "density_g_per_cm3": 3.919, "youngs_modulus_gpa": 105.568, "mean_coordination": 5.333, "mean_bond_length_angstrom": 1.91, "formation_energy_ev_per_atom": -3.095, "bulk_modulus_gpa": 74.412, "shear_modulus_gpa": 41.774, "failures": [], "structure_from_the_learned_potential": {"cubic_cell_side_angstrom": 10.934, "positions_angstrom": {"Nb": [[9.062, 7.026, 2.984], [7.343, 6.322, 8.856], [3.389, 4.248, 7.026], [9.389, 2.891, 6.319], [4.801, 4.245, 2.55], [3.372, 9.242, 3.333], [2.727, 5.125, 10.532], [10.733, 2.582, 0.12], [1.286, 1.296, 7.913], [8.287, 0.742, 3.279]], "O": [[1.273, 6.304, 0.776], [3.176, 7.052, 10.27], [10.138, 9.62, 5.861], [6.563, 5.706, 5.347], [7.879, 9.994, 4.25], [7.382, 10.367, 6.834], [0.97, 9.807, 1.022], [8.786, 2.533, 2.785], [4.124, 4.887, 0.741], [0.894, 5.479, 9.377], [1.202, 7.874, 5.42], [1.734, 1.697, 3.523], [3.122, 8.072, 7.787], [5.269, 3.972, 6.881], [5.507, 3.637, 4.252], [10.336, 3.413, 4.768], [8.491, 2.497, 10.547], [5.886, 2.545, 9.581], [10.275, 0.226, 2.65], [7.109, 0.145, 9.648], [5.018, 6.078, 3.121], [2.39, 0.352, 6.672], [1.722, 9.892, 3.871], [7.928, 8.227, 8.215], [3.921, 5.863, 5.86], [4.001, 2.348, 2.071], [2.836, 8.068, 2.042], [9.347, 6.508, 9.322], [1.373, 1.397, 0.967], [3.728, 8.116, 4.865], [5.631, 0.212, 0.869], [7.297, 7.64, 3.207], [5.162, 9.801, 8.358], [3.094, 9.355, 10.446], [3.769, 0.939, 9.828], [8.059, 10.458, 1.692], [6.51, 1.183, 3.208], [0.174, 3.409, 2.227], [5.803, 8.567, 10.648], [6.192, 8.358, 5.436], [8.909, 1.149, 5.131], [4.959, 1.262, 7.143], [7.614, 5.194, 7.609], [9.205, 6.625, 1.112], [5.636, 7.244, 8.279], [9.976, 0.637, 0.031], [3.207, 10.746, 1.901], [8.749, 9.149, 10.68], [5.424, 9.395, 3.068], [2.883, 4.349, 3.01], [2.23, 2.86, 7.968], [9.666, 10.337, 8.448], [10.133, 4.248, 7.35], [6.923, 5.215, 10.319], [6.294, 3.586, 1.525], [1.732, 3.617, 0.24], [9.22, 5.12, 3.202], [10.017, 8.55, 2.447], [3.584, 4.751, 8.884], [8.577, 1.686, 7.783], [0.003, 2.336, 9.286], [10.768, 1.4, 6.726], [0.189, 8.101, 10.23], [9.687, 7.215, 4.823], [1.332, 0.094, 9.352], [10.549, 7.539, 7.381], [7.668, 3.341, 5.745], [4.156, 0.296, 4.274], [10.076, 4.348, 0.095], [1.74, 5.579, 6.887], [3.174, 2.948, 5.652]], "Si": [[6.278, 4.133, 5.609], [10.604, 8.087, 5.819], [9.864, 3.653, 3.23], [6.705, 8.976, 3.973]], "Ti": [[4.855, 0.774, 2.429], [4.37, 8.271, 9.343], [9.662, 8.554, 9.164], [2.661, 7.295, 6.304], [2.057, 2.971, 2.251], [6.9, 3.45, 10.757], [9.934, 9.903, 1.148], [3.709, 1.198, 5.782], [2.47, 0.11, 10.792], [9.111, 10.893, 6.589], [10.461, 6.102, 10.875], [1.866, 8.081, 0.398], [8.79, 0.925, 9.453], [5.191, 6.708, 4.78], [6.45, 8.941, 7.321], [1.197, 0.221, 2.64], [0.128, 5.739, 7.846], [6.832, 9.945, 0.233], [5.312, 0.937, 8.882]]}}, "structure_relaxed_by_dft": {"cubic_cell_side_angstrom": 10.936, "positions_angstrom": {"Nb": [[9.053, 7.028, 2.99], [7.333, 6.332, 8.888], [3.383, 4.241, 7.017], [9.39, 2.902, 6.339], [4.807, 4.245, 2.535], [3.379, 9.249, 3.338], [2.732, 5.123, 10.532], [10.709, 2.56, 0.129], [1.294, 1.279, 7.917], [8.309, 0.742, 3.276]], "O": [[1.259, 6.32, 0.78], [3.175, 7.051, 10.279], [10.167, 9.642, 5.838], [6.568, 5.706, 5.351], [7.899, 10.005, 4.275], [7.382, 10.372, 6.847], [0.966, 9.803, 1.044], [8.803, 2.536, 2.78], [4.151, 4.9, 0.724], [0.903, 5.503, 9.373], [1.199, 7.857, 5.4], [1.724, 1.706, 3.515], [3.123, 8.062, 7.784], [5.262, 3.961, 6.872], [5.517, 3.63, 4.233], [10.341, 3.431, 4.785], [8.51, 2.463, 10.566], [5.911, 2.536, 9.578], [10.269, 0.226, 2.64], [7.095, 0.119, 9.651], [5.031, 6.071, 3.126], [2.382, 0.337, 6.662], [1.727, 9.896, 3.883], [7.923, 8.233, 8.23], [3.928, 5.865, 5.858], [4.007, 2.352, 2.056], [2.839, 8.075, 2.04], [9.356, 6.524, 9.319], [1.369, 1.396, 0.962], [3.735, 8.119, 4.869], [5.622, 0.186, 0.866], [7.287, 7.65, 3.211], [5.148, 9.806, 8.366], [3.088, 9.364, 10.453], [3.765, 0.96, 9.822], [8.055, 10.453, 1.692], [6.524, 1.18, 3.198], [0.18, 3.425, 2.229], [5.798, 8.545, 10.646], [6.199, 8.367, 5.448], [8.904, 1.179, 5.137], [4.963, 1.258, 7.139], [7.604, 5.203, 7.644], [9.209, 6.634, 1.107], [5.632, 7.246, 8.291], [9.976, 0.607, 0.017], [3.201, 10.749, 1.905], [8.746, 9.156, 10.672], [5.431, 9.422, 3.092], [2.894, 4.355, 2.999], [2.263, 2.828, 7.968], [9.659, 10.337, 8.428], [10.131, 4.264, 7.374], [6.959, 5.222, 10.362], [6.298, 3.563, 1.512], [1.749, 3.627, 0.259], [9.224, 5.128, 3.191], [10.013, 8.55, 2.446], [3.566, 4.749, 8.871], [8.559, 1.695, 7.8], [0.039, 2.352, 9.308], [10.752, 1.4, 6.754], [0.188, 8.136, 10.227], [9.66, 7.233, 4.833], [1.336, 0.087, 9.362], [10.549, 7.572, 7.382], [7.669, 3.351, 5.769], [4.151, 0.305, 4.265], [10.067, 4.342, 0.088], [1.738, 5.575, 6.876], [3.166, 2.943, 5.636]], "Si": [[6.274, 4.128, 5.6], [10.607, 8.101, 5.809], [9.876, 3.66, 3.244], [6.719, 8.991, 3.99]], "Ti": [[4.867, 0.782, 2.43], [4.346, 8.263, 9.352], [9.675, 8.548, 9.14], [2.664, 7.287, 6.29], [2.057, 2.978, 2.235], [6.927, 3.444, 10.755], [9.926, 9.877, 1.128], [3.706, 1.196, 5.783], [2.487, 0.128, 10.803], [9.108, 10.894, 6.557], [10.46, 6.089, 10.881], [1.862, 8.1, 0.413], [8.772, 0.892, 9.441], [5.201, 6.713, 4.782], [6.44, 8.951, 7.342], [1.192, 0.216, 2.648], [0.133, 5.755, 7.842], [6.828, 9.922, 0.239], [5.317, 0.935, 8.879]]}}, "run_times": ["melt and quench on the learned potential PET-MAD-S 1.6 (with VASP's single points, to correct its pressure), 6 runs (97 to 104 atoms): 7,114 to 7,956 s each on 4 vCPUs (AMD EPYC).", "r²SCAN+rVV10 relaxation in VASP, 6 runs (97 to 104 atoms): 710 to 3,154 s each on 16 vCPUs (AMD EPYC, Intel Xeon).", "r²SCAN response to a field in VASP, 4 runs (97 to 104 atoms): 1,339 to 4,470 s each on 16 vCPUs (AMD EPYC, Intel Xeon).", "r²SCAN+rVV10 force constants in VASP, 4 runs (97 to 104 atoms): 708 to 1,472 s each on 16 vCPUs (AMD EPYC, Intel Xeon).", "r²SCAN+rVV10 elastic constants in VASP, 6 runs (97 to 104 atoms): 1,311 to 2,344 s each on 16 vCPUs (AMD EPYC, Intel Xeon).", "HSE06 levels in VASP, 4 runs (97 to 104 atoms): 151 to 317 s each on 16 vCPUs (AMD EPYC, Intel Xeon).", "r²SCAN optical spectrum in VASP, 4 runs (97 to 104 atoms): 999 to 1,279 s each on 16 vCPUs (AMD EPYC).", "r²SCAN response to a field in VASP (again, by damped steps, as the Born charges had missed their sum rule) (97 atoms): 4,048 s on 16 vCPUs (AMD EPYC)."]}